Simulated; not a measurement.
{"formula": "Ga2O3", "space_group": "C2/m", "property": "an insulator's quasiparticle gap, as photoemission measures it", "method": {"name": "G₀W₀, starting from the crystal as relaxed in r²SCAN", "program": "dft", "settings": {"start": "r²SCAN"}, "as_run": ["G₀W₀ from r²SCAN, by the DFT code, on the structure that r²SCAN relaxed in the DFT code, with the screening's full dependence on frequency and without spin–orbit coupling or phonons."], "by_quantity": ["band gap, least direct gap: G₀W₀ from r²SCAN"], "in_general": "One step of many-body perturbation theory corrects a starting functional's band edges for screened exchange and correlation. Excitons, phonons and spin–orbit coupling, which usually lower absorption edges, are left out. Started from r²SCAN it averaged 0.1 eV above 24 simple solids' measured gaps, and started from HSE06 0.3, scattering by 0.2. From r²SCAN, shallow filled d levels left gaps too narrow, by 1.4 eV in CuCl and 0.5 in ZnO, probably partly because our basis is incomplete. The DFT code calculates the quasiparticle levels. Our own scripts extrapolate them in plane waves and k-points, interpolate the corrections onto the crystal's denser bands, and for heavy atoms may estimate spin–orbit coupling from its effect in r²SCAN."}, "notes": ["G₀W₀ from r²SCAN, by the DFT code, on the structure that r²SCAN relaxed in the DFT code, with the screening's full dependence on frequency and without spin–orbit coupling or phonons."], "structure": {"cell": {"a": 12.257, "b": 3.039, "c": 5.808, "beta": 103.8}, "sites": [["Ga", "4i", 0.0905, 0, 0.2948], ["Ga", "4i", 0.3413, 0, 0.1855], ["O", "4i", 0.1642, 0, 0.6091], ["O", "4i", 0.1733, 0, 0.0635], ["O", "4i", 0.4963, 0, 0.7562]], "relaxed_in": "r²SCAN", "starting_structure": "a measured one from the Crystallography Open Database"}, "values": {"band_gap_by_G₀W₀_from_r²SCAN_in_eV": 4.84, "least_direct_gap_by_G₀W₀_from_r²SCAN_in_eV": 4.94, "excess_of_the_least_direct_gap_over_the_band_gap_by_G₀W₀_from_r²SCAN_in_eV": 0.09}, "notes_on_the_results": {"notes": ["Band gap by G₀W₀: 4.84 eV, indirect, from the zone-boundary point k = (1, 0, −0.5) to Γ. The least direct gap is 4.94 eV, at Γ. Here k is in the reciprocal axes of the conventional cell.", "In r²SCAN, G₀W₀'s two edge states lie 3.04 eV apart. With bare exact exchange in place of r²SCAN's exchange and correlation they would lie 12.8 eV apart, so screening takes back 8.0 eV. The quasiparticles' weights Z are 0.78 at the top and 0.84 at the bottom.", "Convergence: 72 k-points, with the screening and the empty bands cut off at 100 eV, give an unconverged 4.49 eV. Extrapolating the mesh, from 48 and 72 points, changes that by −0.02 eV. Extrapolating the basis, by runs with harder PAW files and cutoffs of up to 260 eV on a coarser mesh, and by a remainder that is fitted to higher cutoffs in small cells, changes it by +0.38 eV. The numerical error is about ±0.08 eV, mostly from the basis.", "Spin–orbit coupling changes r²SCAN's gap by under 0.02 eV."], "on_the_method": {"caveats": ["The numerical error is about ±0.08 eV, mostly from the basis."], "uncertainty_of_the_calculation": {"band gap": "0.08 eV"}}}, "run_times": {"this_calculation": ["G₀W₀@r²SCAN quasiparticle energies with their ground state, 5 runs (10 atoms): from 10 s (6 k-points, 283 bands, 100 eV screening cutoff) to 10 min (48 k-points, 283 bands, 100 eV screening cutoff) on 4 vCPUs, summing to 17 min.", "G₀W₀@r²SCAN quasiparticle energies with their ground state (10 atoms, 72 k-points, 283 bands, 100 eV screening cutoff): 2.5 min on 16 vCPUs (AMD EPYC).", "r²SCAN single point with band energies, 2 runs (10 atoms, 96 k-points): 9 s (bands at 32 k-points) and 12 s (bands at 1 k-point) on 4 vCPUs (Intel Xeon).", "r²SCAN+SOC single point with band energies (10 atoms, 96 k-points, with a search for the band edges over many further k-points): 81 s on 16 vCPUs (Intel Xeon).", "Together these used 2.2 vCPU-hours."]}}